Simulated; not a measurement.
{"formula": "Ba2NiPdSb2", "space_group": "P-6m2", "property": "magnetic moments under pressure", "method": {"name": "r²SCAN+rVV10, from cells of slightly less and more volume with the shape and atoms relaxed, at 0 K", "program": "dft", "known_error": "In our tests of r²SCAN on three strongly magnetic metals, the net moment's fall with pressure was within 12% of the measured one in two of them, but three times too small in YFe₂, and in 29 crystals whose d ln m/d ln V was 1 or more, another meta-GGA found no magnetic order in half, and typically differed by a factor of two in the rest."}, "notes": ["The values leave out spin–orbit coupling."], "caution": "The crystal's structure or ground state is in some doubt; see the notes after the results.", "structure": {"cell": {"a": 4.504, "c": 9.837}, "sites": [["Ba", "2g", 0, 0, 0.2502], ["Ni", "1c", "1/3", "2/3", 0], ["Pd", "1f", "2/3", "1/3", 0.5], ["Sb", "1d", "1/3", "2/3", 0.5], ["Sb", "1e", "2/3", "1/3", 0]], "relaxed_in": "r²SCAN+rVV10", "starting_structure": "a calculated one from the Open Quantum Materials Database"}, "values": {"log_moment_slope_with_log_volume": 0.82, "hydrostatic_bulk_modulus_GPa": 56.0}, "ground_state": {"method": "r²SCAN+rVV10", "program": "dft", "energy_above_hull_meV_per_atom": 81, "magnetic_order": "ferromagnetic", "kind_of_order_is_decided_in_this_method": false}, "notes_on_the_results": {"notes": ["With 2% less and more volume (steps of 0.02 in ln V), and the shape and atoms relaxed, in the same magnetic order, the pressure changes by +1.17 and −1.07 GPa, which is a bulk modulus of 56.0 GPa. Each 1% of volume changes a by 0.25% and c by 0.50%.", "The integral of the spin density's size, which is 0.10 μB per atom, changes by −1.65% when squeezed and by +1.61% when stretched, so d ln m/d ln V is 0.82. The net moment changes by −0.008 and +0.007 μB per formula unit.", "The remaining notes are on the crystal's structure and ground state.", "The magnetic order is undecided, since the lowest states are too close to rank with confidence. DFT often gives a metal weak moments that the real one lacks, so this one's may not be real."]}, "run_times": {"this_property": ["r²SCAN+rVV10 relaxation in a fixed cell, 5 runs (6 atoms, 605 k-points, spin-polarised): from 12 s (1 step) to 19 s (3 steps) on 16 vCPUs (AMD EPYC), summing to 81 s."]}}